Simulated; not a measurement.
{"formula": "Ca2MnTaO6", "space_group": "P2_1/m", "property": "surface energy and band edges", "of": {"face": "(0 0 1)", "terminations": ["half a plane of O, with 2 O at 0.63 Å and Ca at 1.30 Å beneath it as cut", "half a plane of O, with Ca at 0.88 Å beneath it as cut"]}, "method": {"name": "r²SCAN+U (U = 1.7 eV on Mn) on a slab", "program": "dft"}, "notes": ["The cut leaves half of one plane on each side, and a face that ends in a whole plane can have very different values.", "The cut breaks 16.8 Ca–O (2.34 to 2.75 Å), 7.2 Mn–O (1.95 to 2.25 Å) and 2.4 Ta–O (1.99 Å) bonds per nm², for the two new faces together.", "The slab's two sides differ, so its energy and stress are their means, and any pair of numbers is in the order of the terminations.", "In the slab, the orbitals that have a U started from the crystal's own filling. The free atoms were slightly shaken. The outer ions' other fillings weren't searched, and one may lie lower.", "The slab is bare and stoichiometric. A learned potential (PET-OMat) chose its cut and starting positions, from which r²SCAN+U relaxed it, with its middle held.", "The values leave out spin–orbit coupling.", "The remaining notes are on the crystal's structure and ground state.", "A real form can lie above another if it is made at high pressure or temperature. DFT can also misrank two forms, as r²SCAN puts rutile above anatase, and hcp Co above bcc.", "In our tests on oxides, the gap in r²SCAN with a U missed measured ones by 0.5 eV on average, and was about as often too wide as too narrow.", "r²SCAN+U can choose the wrong magnetic order, or give one to a crystal that really has none."], "caution": "Some of these results are doubtful; see the notes after them.", "values": {"mean_surface_energy_J_per_m2": null, "ionisation_energy_eV": null, "electron_affinity_eV": null}, "structure": {"cell": {"a": 5.46, "b": 7.622, "c": 5.68, "beta": 94.12}, "sites": [["Ca", "2e", 0.0058, 0.25, 0.4323], ["Ca", "2e", 0.4818, 0.25, 0.9527], ["Mn", "2a", 0, 0, 0], ["Ta", "2d", 0.5, 0, 0.5], ["O", "2e", 0.5976, 0.25, 0.5288], ["O", "2e", 0.9078, 0.25, 0.0242], ["O", "4f", 0.2193, 0.0476, 0.6855], ["O", "4f", 0.296, 0.0481, 0.2025]], "relaxed_in": "r²SCAN+U (U = 1.7 eV on Mn)", "starting_structure": "a calculated one from the Materials Project", "slab": {"atoms": 40, "thickness_A": 11.3, "surface_cell": {"a": 5.46, "b": 7.62, "gamma": 90.0}}}, "ground_state": {"method": "r²SCAN+U", "program": "dft", "energy_above_hull_meV_per_atom": 13, "magnetic_order": "antiferromagnetic"}, "notes_on_the_results": {"notes": ["The slab, or the cell that it's set against, may not have kept the crystal's state of spins and orbitals. So its figures are unreliable, and none is given as a value.", "The remaining notes are on the crystal's structure and ground state.", "The crystal lies 13 meV per atom above another structure of this formula, one built by analogy with a form of Ca₂CrTaO₆, in space group P-1."], "on_the_method": {"known_error": "None applies, since it gives no value."}}, "run_times": {"this_property": ["The learned potential PET-OMat, first guess at the structure, which DFT may not use (40 atoms): 17 s on 4 vCPUs (Intel Xeon).", "The learned potential PET-OMat, screening and relaxations of candidate slabs, 4 runs: from 77 s (at most 96 atoms, 1 face) to 14 min (at most 200 atoms, 10 faces) on 16 vCPUs, summing to 23 min.", "r²SCAN+U relaxation in a fixed cell, 9 runs (spin-polarised): from 93 s (40 atoms, 36 k-points, 6 steps) to 17 min (240 atoms, 4 k-points, cell with vacuum, 7 steps) on 16 vCPUs, summing to 51 min.", "r²SCAN+U single point, 16 runs (spin-polarised): from 20 s (40 atoms, 36 k-points) to 7.4 min (120 atoms, 18 k-points, cell with vacuum) on 16 vCPUs, summing to 45 min.", "r²SCAN+U single point, 2 runs (spin-polarised, cell with vacuum): 11 min (80 atoms, 80 k-points) and 11 min (240 atoms, 9 k-points) on 32 vCPUs (AMD EPYC).", "r²SCAN+U single point with band energies (240 atoms, 9 k-points, bands at 14 k-points, spin-polarised, cell with vacuum): 23 min on 32 vCPUs (AMD EPYC).", "r²SCAN+U single point with band energies, 2 runs (spin-polarised): 17 s (40 atoms, 16 k-points, bands at 1 k-point) and 14 min (120 atoms, 18 k-points, bands at 22 k-points, cell with vacuum) on 16 vCPUs (AMD EPYC).", "HSE06 single point with band energies (40 atoms, 16 k-points, bands at 4 k-points, spin-polarised): 96 s on 16 vCPUs (AMD EPYC).", "HSE06 single point, out of memory (160 atoms, 4 k-points, spin-polarised, cell with vacuum): 1.9 min on 16 vCPUs (AMD EPYC).", "HSE06 single point (80 atoms, 6 k-points, spin-polarised, cell with vacuum): 77 min on 32 vCPUs (AMD EPYC).", "Together these used 102 vCPU-hours.", "These runs were for 4 cuts of its faces together."]}}